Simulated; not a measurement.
{"formula": "Y2WMnSi2C", "space_group": "Cm", "property": "Bader charges", "method": {"name": "r²SCAN, with Bader's analysis of the density", "program": "our DFT code", "known_error": "In our tests on over 100 crystals, our DFT code's and VASP's mean charges of an element differed by 0.01 e in the median, and by about 0.3 e at most, in perchlorates, where our DFT code's match a calculation with all the electrons."}, "notes": ["A Bader charge is not an oxidation state: in a salt it's usually smaller, and in an alloy it also counts how the atoms share the space.", "Our own script averages the atoms' charges, and gives any maximum of the density on a bond between two like atoms of a non-metal or metalloid to those atoms.", "Electrons between the atoms, as in an electride, count as an atom's unless the density has a maximum there.", "The values leave out spin–orbit coupling.", "The remaining notes are on the crystal's structure and ground state.", "r²SCAN can give a metal moments that are too large, or that the real one lacks, and can choose the wrong order."], "structure": {"cell": {"a": 10.824, "b": 3.843, "c": 7.037, "beta": 125.9}, "sites": [["Y", "2a", 0, 0, 0], ["Y", "2a", 0.1422, 0, 0.5889], ["W", "2a", 0.3661, 0, 0.2136], ["Mn", "2a", 0.7756, 0, 0.3741], ["Si", "2a", 0.4271, 0, 0.6169], ["Si", "2a", 0.705, 0, 0.9628], ["C", "2a", 0.5739, 0, 0.2957]], "relaxed_in": "r²SCAN", "starting_structure": "a calculated one from the Open Quantum Materials Database"}, "values": {"mean_charges_e": {"Y": 1.71, "W": 0.24, "Mn": 0.31, "Si": -1.11, "C": -1.75}, "mean_basin_volumes_Å3": {"Y": 14.9, "W": 18.4, "Mn": 12.9, "Si": 21.5, "C": 14.5}}, "ground_state": {"method": "r²SCAN", "program": "our DFT code", "energy_above_hull_meV_per_atom": 27, "magnetic_order": "antiferromagnetic"}, "run_times": {"this_property": ["Our DFT code, r²SCAN single point with Bader charges (14 atoms, 450 k-points, spin-polarised): 72 s on 16 vCPUs (AMD EPYC)."]}}